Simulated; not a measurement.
{"formula": "SrAg2BiSb", "space_group": "P4/nmm", "property": "Bader charges", "method": {"name": "r²SCAN+rVV10, with Bader's analysis of the density", "program": "our DFT code", "known_error": "In our tests on over 100 crystals, our DFT code's and VASP's mean charges of an element differed by 0.01 e in the median, and by about 0.3 e at most, in perchlorates, where our DFT code's match a calculation with all the electrons."}, "notes": ["Sites are numbered by element in the order of the structure's list, and are given only where an element's atoms differ by 0.05 e or more.", "A Bader charge is not an oxidation state: in a salt it's usually smaller, and in an alloy it also counts how the atoms share the space.", "Our own script averages the atoms' charges, and gives any maximum of the density on a bond between two like atoms of a non-metal or metalloid to those atoms.", "Electrons between the atoms, as in an electride, count as an atom's unless the density has a maximum there.", "The values leave out spin–orbit coupling."], "structure": {"origin_choice": 2, "cell": {"a": 4.7, "c": 12.112}, "sites": [["Sr", "2c", 0.25, 0.25, 0.228], ["Ag", "2a", 0.75, 0.25, 0], ["Ag", "2c", 0.25, 0.25, 0.648], ["Bi", "2b", 0.75, 0.25, 0.5], ["Sb", "2c", 0.25, 0.25, 0.8675]], "relaxed_in": "r²SCAN+rVV10", "starting_structure": "a calculated one from the Open Quantum Materials Database"}, "values": {"mean_charges_e": {"Sr": 1.45, "Ag": -0.28, "Bi": -0.2, "Sb": -0.69}, "charges_of_unlike_sites_e": {"Ag1": -0.17, "Ag2": -0.39}, "mean_basin_volumes_Å3": {"Sr": 21.4, "Ag": 23.7, "Bi": 32.4, "Sb": 32.5}}, "ground_state": {"method": "r²SCAN+rVV10", "program": "our DFT code", "energy_above_hull_meV_per_atom": 55, "magnetic_order": "none"}, "run_times": {"this_property": ["Our DFT code, r²SCAN+rVV10 single point with Bader charges (10 atoms, 324 k-points): 32 s on 4 vCPUs (AMD EPYC)."]}}